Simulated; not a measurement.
{"formula": "Ba3Ga2O6", "space_group": "I4/mmm", "property": "Seebeck coefficient against doping and temperature", "of": {"carriers": "holes"}, "method": {"name": "Boltzmann equation at a constant relaxation time, on HSE06's bands with spin–orbit coupling, as our own script fitted them to its levels and r²SCAN's", "program": "The DFT code and BoltzTraP2 26.3.1", "known_error": "In our only tests with gaps over 1 eV in r²SCAN, on three oxides and TiCoSb, whose gaps reach 2.2 eV, it fell short of all 14 measured coefficients, typically by a third. Our checks add no k-points between the lines that a note describes, so a value can occasionally be off by several times what they show, above all where many bands cross near an edge, as in a supercell."}, "notes": ["Each mass is that of one parabolic band with as many holes and the same conductivity or Seebeck coefficient.", "While one sign of carrier conducts, the coefficient depends on how the relaxation time changes with energy, and not on its length. The second set of values has scattering in proportion to the density of states, which in doped crystals missed measurements by more, nearly always falling short, and sometimes had the wrong sign.", "Doping only moves the Fermi level in the static crystal's bands, which is crude at 10²¹ per cm³. Phonon drag and polarons are left out, and whether the crystal can be so doped or so heated isn't calculated.", "The remaining notes are on the crystal's structure and ground state.", "The gap in r²SCAN is typically 20 to 30% too narrow, by our tests."], "caution": "Some of these results are doubtful; see the notes after them.", "values": {"net_doping_per_cm3": [1e+18, 1e+19, 1e+20, 1e+21], "seebeck_coefficient_microvolt_per_K": {"300 K": [601, 403, 217, 89], "600 K": [718, 520, 326, 156], "900 K": [782, 584, 388, 204]}, "seebeck_coefficient_with_scattering_by_density_of_states_microvolt_per_K": {"300 K": [538, 340, 146, 53], "600 K": [642, 444, 251, 105], "900 K": [710, 512, 317, 147]}, "seebeck_coefficient_by_axis_microvolt_per_K": {"a": {"300 K": [601, 403, 216, 89], "600 K": [718, 520, 325, 156], "900 K": [782, 584, 387, 203]}, "c": {"300 K": [null, null, null, null], "600 K": [null, null, null, null], "900 K": [null, null, null, null]}}, "conductivity_over_relaxation_time_1e18_per_ohm_m_s": {"300 K": [0.018, 0.18, 1.7, 13], "600 K": [0.014, 0.14, 1.4, 13], "900 K": [0.013, 0.13, 1.3, 13]}, "conductivity_over_relaxation_time_by_axis_1e18_per_ohm_m_s": {"a": {"300 K": [0.027, 0.27, 2.5, 19], "600 K": [0.021, 0.21, 2.1, 19], "900 K": [0.02, 0.2, 2.0, 19]}, "c": {"300 K": [null, null, null, null], "600 K": [null, null, null, null], "900 K": [null, null, null, null]}}, "fermi_level_below_the_valence_band_top_eV": {"300 K": [-0.12, -0.06, 0.0, 0.11], "600 K": [-0.3, -0.19, -0.06, 0.09], "900 K": [-0.51, -0.33, -0.15, 0.06]}, "conductivity_mass_in_electron_masses": {"300 K": [1.6, 1.6, 1.7, 2.2], "600 K": [2.0, 2.0, 2.0, 2.2], "900 K": [2.1, 2.1, 2.1, 2.2]}, "seebeck_mass_in_electron_masses": {"300 K": [2.3, 2.3, 2.4, 3.2], "600 K": [2.8, 2.8, 2.9, 3.2], "900 K": [3.1, 3.1, 3.1, 3.3]}, "highest_power_factor_over_relaxation_time_1e10_W_per_m_K2_s": {"300 K": 10, "600 K": 31, "900 K": 53}, "doping_at_that_power_factor_per_cm3": {"300 K": 1e+21, "600 K": 1e+21, "900 K": 1e+21}, "seebeck_coefficient_at_that_power_factor_microvolt_per_K": {"300 K": 89, "600 K": 156, "900 K": 204}, "with_a_coefficient_of_at_least_100_microvolt_per_K": {"highest_power_factor_over_relaxation_time_1e10_W_per_m_K2_s": {"300 K": 10}, "doping_at_that_power_factor_per_cm3": {"300 K": 8e+20}, "seebeck_coefficient_at_that_power_factor_microvolt_per_K": {"300 K": 100}}, "gap_of_these_bands_eV": 2.42}, "structure": {"cell": {"a": 3.962, "c": 21.65}, "sites": [["Ba", "2a", 0, 0, 0], ["Ba", "4e", 0, 0, 0.182], ["Ga", "4e", 0, 0, 0.3947], ["O", "4e", 0, 0, 0.3084], ["O", "8g", 0, 0.5, 0.0873]], "relaxed_in": "r²SCAN", "starting_structure": "a calculated one from the Open Quantum Materials Database"}, "ground_state": {"method": "r²SCAN", "program": "dft", "energy_above_hull_meV_per_atom": 80, "magnetic_order": "none"}, "notes_on_the_results": {"notes": ["The bands are r²SCAN's, corrected by a fit to HSE06's own levels at 45 k-points. Near the edges the fit misses a point that is left out of it by about 3 meV, on average.", "The bands have a gap of 2.42 eV, against a gap of 1.38 eV in r²SCAN with spin–orbit coupling.", "Within 0.3 eV of their top, the valence bands have maxima at the zone-boundary point k = (0.5, 0.5, 0.5) (one valley) and at the zone-boundary point k = (0.5, 0.5, 0.5) (one valley, 0.05 eV lower). Here k is in the reciprocal axes of the conventional cell. Valleys with a barrier of under 15 meV between them count as one. Where two bands cross, the interpolation can make the crossing look like a valley.", "The sums count the calculated bands' states within 1.2 eV of the band edges, with BoltzTraP2's limit on the Fermi function's argument (fd._FD_XMAX) set to 60. For the second set, our script finds the mean squared velocity at each energy in bins of 0.005 meV, on up to eight randomly shifted k-meshes.", "BoltzTraP2 interpolated the bands from 478 k-points that symmetry leaves distinct, and misses further points near the edges by about 1 meV. The crystal's lattice planes lie up to 10.8 Å apart, so each k-point near a band edge was put on a line of 16 across the zone, at right angles to those planes. As a check, the sums were repeated with lines of half as many, and with a Fourier series that is smoother from one line to the next, each time with other random shifts. That changes the given tables of Seebeck coefficients and conductivities by 1% or less, with a coefficient's size taken as at least 86 μV/K and at most 500. Any that it changes by over 5%, or doesn't give, is null, as is an axis's coefficient wherever its conductivity is. So is any mass or power factor that rests on one, or itself changes by over 10%, or whose best doping isn't settled. The values along an axis are null wherever it conducts under 2% as well as the best, since the fit's errors of a few meV can exceed the bands' own dispersion along it.", "The values without an axis are for grains of all orientations side by side. It can conduct under 5% as well along c as it does at best, so the coefficient there is of little use.", "The highest power factor is sought among the dopings of 10¹⁷ to 10²¹ per cm³ that give the coefficient the carriers' own sign, and leave the Fermi level within 0.5 eV of the gap. At 300, 600 and 900 K it is still rising at one of those limits. At 300 K its coefficient is under 100 μV/K in size, so the carriers' own conduction of heat would leave a poor thermoelectric."]}, "run_times": {"this_property": ["r²SCAN+SOC single point with band energies, 4 runs (11 atoms, 64 k-points): from 7 s (bands at 14 k-points) to 21 s (bands at 108 k-points) on 16 vCPUs (AMD EPYC), summing to 47 s.", "r²SCAN+SOC single point with band energies, 2 runs (11 atoms, 64 k-points): 12 s (bands at 7 k-points) and 16 s (bands at 6 k-points) on 4 vCPUs (AMD EPYC).", "Gaussian-process model of a hybrid's correction to the bands, 3 runs: 2 s each on 4 vCPUs (AMD EPYC), summing to 6 s.", "HSE06+SOC single point with band energies, 2 runs (11 atoms, 25 k-points, light settings): 57 s (bands at 17 k-points) and 77 s (bands at 22 k-points) on 16 vCPUs (AMD EPYC).", "r²SCAN+SOC single point with band energies, 3 runs (11 atoms, 64 k-points): from 15 s (bands at 113 k-points) to 17 s (bands at 112 k-points) on 16 vCPUs (Intel Xeon), summing to 48 s.", "BoltzTraP2, band interpolation and Boltzmann transport, 3 runs (11 atoms, 10 bands): from 18 s (264 irreducible k-points) to 22 s (478 irreducible k-points) on 4 vCPUs (AMD EPYC), summing to 62 s.", "BoltzTraP2, band interpolation and search for valleys (11 atoms, 10 bands, 147 irreducible k-points): 3 s on 4 vCPUs (AMD EPYC).", "Together these used 68 vCPU-minutes."]}}